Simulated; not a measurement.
{"formula": "LaHPo", "space_group": "P-6m2", "property": "point defect", "of": {"defect": "Sc on La's site"}, "method": {"name": "r²SCAN supercell at one k-point, searched from several starting structures in PBEsol, corrected for its size, and set against HSE06's band edges", "program": "VASP 6.6.1, with our DFT code for the band edges and the permittivity, and pydefect 0.10.1 for the correction", "known_error": "This sort of defect wasn't checked systematically, but donors' levels deeper than 0.1 eV were 0.4 eV from measured ones on average, and anion vacancies' 0.6 eV; formation energies were 0.5 eV off for Schottky and Frenkel pairs, nearly all in halides, and a like calculation of neutral oxygen vacancies was 0.8 eV off."}, "notes": ["Charges from +2 to −2 were calculated, in a supercell of 48 atoms whose images lie 11.4 Å apart. There, at one mean-value k-point, away from Γ, VASP relaxed 17 defect structures with PBEsol, and then, with r²SCAN, the best at each charge that the defect held. A relaxation stops, often at its first step in the second functional, once it is predicted to gain under 4 meV more in the first or 8 meV in the second, and that gain is counted. One that runs out of steps may have up to 50 meV left. The size correction (after Kumagai and Oba) uses a static permittivity of 14.4 to 16.9 by axis.", "The band edges are HSE06's, by our DFT code, 2.2 eV apart. Aligned by the mean electrostatic potential, HSE06's valence-band top lies 0.19 eV below r²SCAN's, and its conduction-band bottom 0.09 eV above r²SCAN's, whose gap is 1.95 eV with the supercell's settings. These values leave out spin–orbit coupling, which narrows the ground state's gap by 0.59 eV. Unless it is said below, a deep level stays put while those edges move, so its depth changes by that edge's shift.", "An electron that might trap itself beside it wasn't sought. This Sc has no valence electron left to give once the defect's charge is 0, so at +2 the further holes are on the host's atoms. Only the nearest neighbours are listed, so longer bonds may be left out.", "The remaining notes are on the crystal's structure and ground state.", "Nearly all the compounds of Po from which the hull is built are copies of like elements' compounds, so a missing competing phase is likelier than usual.", "Without spin–orbit coupling, the gap in r²SCAN of a compound of Pb, Bi or Po can be far wider than the real one, as it is in PbTe and Bi₂Te₃.", "With spin–orbit coupling a gap in r²SCAN is usually too narrow, so it needn't be nearer the real one than the gap without."], "caution": "Some of these results are doubtful; see the notes after them.", "values": {"stable_charges": null, "transition_levels": null, "formation_energy_with_fermi_level_at_valence_band_top_eV": null, "formation_energy_with_fermi_level_in_mid_gap_eV": null}, "structure": {"cell": {"a": 4.294, "c": 4.568}, "sites": [["La", "1a", 0, 0, 0], ["H", "1c", "1/3", "2/3", 0], ["Po", "1f", "2/3", "1/3", 0.5]], "relaxed_in": "r²SCAN", "starting_structure": "a guess, made by putting other elements into another crystal's structure, with its cell estimated from like compounds, by learned potentials and a fit to DFT's volumes"}, "ground_state": {"method": "r²SCAN", "program": "our DFT code", "energy_above_hull_meV_per_atom": 0, "magnetic_order": "none"}, "notes_on_the_results": {"notes": ["The defect's levels aren't settled, since not every starting structure settled in the search for a distortion that traps a hole there.", "What follows is what came out all the same, and none of it is settled. As the Fermi level rises through the gap, the defect's charge goes from +2 to 0. (+2/0) lies 0.69 eV above the valence-band top and 1.54 eV below the conduction-band bottom. It takes more than one electron at once (negative U), and there the charge +1 lies 0.77 eV higher.", "At a charge of 0, it has 3 H at 2.18 Å and 6 Po at 3.30 Å, where La had 3 H at 2.48 Å and 6 Po at 3.37 Å. At a charge of +2, it has 2 H at 1.97 to 2.44 Å and 5 Po at 3.08 to 3.52 Å, where La had 3 H at 2.48 Å and 6 Po at 3.37 Å (of which 1 H is now 2.89 Å away and 1 Po is now 3.57 Å away), and lies 0.5 Å off the site, and one H atom has moved 3.7 Å off its site, and two H have formed a bond of 0.83 Å.", "Formation energy, not settled: 1.06 eV with the Fermi level in mid-gap (−0.32 eV at the valence-band top and 1.06 eV at the conduction-band bottom), under the conditions of growth that favour the defect most, with chemical potentials, counted from the elements at 0 K, of −0.83 eV for Sc and −1.67 eV for La, in equilibrium with H₂ gas at 1000 K and 1 bar, solid La₂Po₃ (structure by analogy) and solid ScH₂ from the Materials Project. Where the energy is below zero, the defect would form until it had moved the Fermi level.", "Where Sc has a partly filled d or f shell, its levels are less sure, since r²SCAN misplaces such a shell. Much of the conduction-band bottom lies on La, whose 4f levels r²SCAN misplaces, so the defect's levels are less sure than usual. Not every starting structure settled in the search for a distortion that traps a hole at a charge of 0, so a lower state at a charge of +1 may have been missed."]}, "run_times": {"this_property": ["Our DFT code, r²SCAN single point (3 atoms, 135 k-points): 2 s on 4 vCPUs (Intel Xeon).", "Our DFT code, HSE06 single point with band energies (3 atoms, 135 k-points, bands at 4 k-points): 14 s on 16 vCPUs (AMD EPYC).", "Our DFT code, r²SCAN single point with band energies (3 atoms, 7×7×7 k-mesh, bands at 4 k-points): 3 s on 4 vCPUs (AMD EPYC).", "Our DFT code, r²SCAN DFPT Γ-point phonons, permittivity and Born charges with their ground state (3 atoms, 294 k-points, 384-point k-mesh for the field's response in a reduced basis, 1,440-point k-mesh for the sum of the electric susceptibility): 73 s on 4 vCPUs (AMD EPYC).", "pydefect, finite-size charge corrections, 24 runs: 2 to 4 s each on 4 vCPUs, summing to 63 s.", "Its runs, timed or not, include those on the perfect crystal, and any on an element, but not those behind its hull of competing phases."]}}